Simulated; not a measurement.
{"formula": "Ca4PtAg", "space_group": "P4/mmm", "property": "Bader charges", "method": {"name": "r²SCAN, with Bader's analysis of the density", "program": "our DFT code", "known_error": "In our tests on over 100 crystals, our DFT code's and VASP's mean charges of an element differed by 0.01 e in the median, and by about 0.3 e at most, in perchlorates, where our DFT code's match a calculation with all the electrons."}, "notes": ["A Bader charge is not an oxidation state: in a salt it's usually smaller, and in an alloy it also counts how the atoms share the space.", "Our own script averages the atoms' charges, and gives any maximum of the density on a bond between two like atoms of a non-metal or metalloid to those atoms.", "Electrons between the atoms, as in an electride, count as an atom's unless the density has a maximum there.", "The values leave out spin–orbit coupling."], "structure": {"cell": {"a": 5.027, "c": 7.182}, "sites": [["Ca", "4i", 0, 0.5, 0.2368], ["Pt", "1a", 0, 0, 0], ["Ag", "1d", 0.5, 0.5, 0.5]], "relaxed_in": "r²SCAN", "starting_structure": "a calculated one from the Alexandria database"}, "values": {"mean_charges_e": {"Ca": 1.25, "Pt": -2.74, "Ag": -2.26}, "mean_basin_volumes_Å3": {"Ca": 17.9, "Pt": 54.5, "Ag": 55.2}}, "ground_state": {"method": "r²SCAN", "program": "our DFT code", "energy_above_hull_meV_per_atom": 79, "magnetic_order": "none"}, "run_times": {"this_property": ["Our DFT code, r²SCAN single point with Bader charges (6 atoms, 490 k-points): 10 s on 4 vCPUs (AMD EPYC)."]}}